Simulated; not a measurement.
{"formula": "TaW2Mo", "space_group": "F-43m", "property": "Bader charges", "method": {"name": "r²SCAN, with Bader's analysis of the density", "program": "our DFT code", "known_error": "In our tests on over 100 crystals, our DFT code's and VASP's mean charges of an element differed by 0.01 e in the median, and by about 0.3 e at most, in perchlorates, where our DFT code's match a calculation with all the electrons."}, "notes": ["Sites are numbered by element in the order of the structure's list, and are given only where an element's atoms differ by 0.05 e or more.", "A Bader charge is not an oxidation state: in a salt it's usually smaller, and in an alloy it also counts how the atoms share the space.", "Our own script averages the atoms' charges, and gives any maximum of the density on a bond between two like atoms of a non-metal or metalloid to those atoms.", "Electrons between the atoms, as in an electride, count as an atom's unless the density has a maximum there.", "The values leave out spin–orbit coupling."], "values": {"mean_charges_e": {"Ta": 0.74, "W": -0.32, "Mo": -0.1}, "charges_of_unlike_sites_e": {"W1": -0.16, "W2": -0.48}, "mean_basin_volumes_Å3": {"Ta": 14.3, "W": 17.4, "Mo": 15.8}}, "structure": {"cell": {"a": 6.381}, "sites": [["Ta", "4a", 0, 0, 0], ["W", "4b", 0.5, 0.5, 0.5], ["W", "4c", 0.25, 0.25, 0.25], ["Mo", "4d", 0.75, 0.75, 0.75]], "relaxed_in": "r²SCAN", "starting_structure": "a calculated one from the Open Quantum Materials Database"}, "ground_state": {"method": "r²SCAN", "program": "our DFT code", "energy_above_hull_meV_per_atom": 11, "magnetic_order": "none"}, "notes_on_the_results": {"notes": ["The remaining notes are on the crystal's structure and ground state.", "Another structure of this formula, one from Alexandria in space group Immm, lies 5 meV per atom below the crystal."]}, "run_times": {"this_property": ["Our DFT code, r²SCAN single point with Bader charges (4 atoms, 15×15×15 k-mesh): 28 s on 4 vCPUs (Intel Xeon)."]}}